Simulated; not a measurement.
{"formula": "Ir2TaGa", "space_group": "P4/mmm", "property": "relaxed structure and formation energy", "method": {"name": "r²SCAN", "program": "our DFT code", "known_error": "On alloys and other crystals with few anions or none in our tests, it missed measured formation enthalpies by 0.05 eV per atom and volumes by 1.5% on average. Its competing phases and elements may have used any of our builds. Put on one zero, their energies agreed within 0.13 meV per atom in nine of ten, but about one magnetic run in fifty ended in another state."}, "notes": ["A learned potential took the relaxation's first steps, and DFT finished it. No distortion of lower symmetry was looked for, except any that an order of spins or orbitals brings, so the crystal may be unstable against one.", "The values with spin–orbit coupling rest on a further run, with no atom moved. All the others leave it out. In our tests on six compounds, our DFT code and VASP differed by 0.01 eV per atom on average in the coupling's effect on the formation energy.", "The hull is built from a list of measured and predicted phases of these elements, in the same method. Most of those were relaxed by a learned potential and then loosely by DFT, which in a few left the potential's cell as it was.", "In our tests the cohesive energies of 22 transition metals missed by 0.4 eV per atom on average, and a compound carries its elements' errors in proportion.", "The states at the Fermi level are averaged over about 0.1 eV.", "The formation energy is relative to fcc Ir, bcc Ta and α-Ga."], "structure": {"cell": {"a": 2.896, "c": 7.052}, "sites": [["Ir", "2g", 0, 0, 0.2691], ["Ta", "1c", 0.5, 0.5, 0], ["Ga", "1d", 0.5, 0.5, 0.5]], "relaxed_in": "r²SCAN", "before_relaxation": {"source": "a calculated one from the Alexandria database", "space_group": "P4/mmm", "cell": {"a": 2.926, "c": 7.091}, "sites": [["Ir", "2g", 0, 0, 0.268], ["Ta", "1c", 0.5, 0.5, 0], ["Ga", "1d", 0.5, 0.5, 0.5]]}}, "values": {"formation_energy_eV_per_atom": -0.641, "energy_above_hull_meV_per_atom": 17, "cohesive_energy_eV_per_atom": 6.9, "band_gap_eV": 0.0, "states_at_fermi_level_per_eV_per_atom": 0.36, "unenhanced_sommerfeld_coefficient_mJ_per_K2_per_mol_of_atoms": 0.86, "density_g_per_cm3": 17.83, "volume_Å3_per_atom": 14.79, "magnetic_order": "none", "formation_energy_with_spin_orbit_eV_per_atom": -0.624, "band_gap_with_spin_orbit_eV": 0.0, "states_at_fermi_level_with_spin_orbit_per_eV_per_atom": 0.37, "dimensions_of_bonding": 3, "is_polar": false, "nearest_neighbours_Å": {"Ir–Ga": 2.62, "Ir–Ta": 2.79}, "neighbours": {"Ir": "4 Ga at 2.62 Å, 4 Ta at 2.79 Å and 4 Ir at 2.90 Å", "Ta": "8 Ir at 2.79 Å and 4 Ta at 2.90 Å [cuboctahedron]", "Ga": "8 Ir at 2.62 Å and 4 Ga at 2.90 Å [distorted cuboctahedron]"}, "shortest_distances_of_other_pairs_Å": {"Ta–Ga": 3.53}, "lowest_mixture_of_other_formulas": [{"formula": "TaIrGa", "space_group": "P-62m", "share_of_atoms": 0.462, "formation_energy_eV_per_atom": -0.614, "structure_is_from": "OQMD"}, {"formula": "TaIr3", "space_group": "Pm-3m", "share_of_atoms": 0.385, "formation_energy_eV_per_atom": -0.751, "structure_is_from": "the Materials Project"}, {"formula": "Ir3Ga5", "space_group": "P-4n2", "share_of_atoms": 0.154, "formation_energy_eV_per_atom": -0.517, "structure_is_from": "the Materials Project"}], "energy_above_that_mixture_meV_per_atom": 11}, "notes_on_the_results": {"notes": ["The crystal lies 17 meV per atom above another structure of this formula, one from Alexandria in space group I4/mmm. That structure has a formation energy of −0.657 eV per atom and 15.0 Å³ per atom, and is listed with 4 atoms in its primitive cell. On its own mesh of k-points, that structure's gap is zero in r²SCAN.", "The relaxed crystal is itself among the listed phases, one from Alexandria.", "No lower state came from starting with parallel or opposed spins."]}, "run_times": {"relaxation_and_ground_state": ["The learned potential PET-MAD, first guess at the structure, which DFT may not use (4 atoms): 12 s on 4 vCPUs (AMD EPYC).", "Our DFT code, r²SCAN single point, 9 runs: from 5 s (4 atoms, 576 k-points, light settings) to 17 s (8 atoms, 288 k-points, spin-polarised, light settings) on 4 vCPUs (AMD EPYC), summing to 88 s.", "Our DFT code, r²SCAN relaxation (4 atoms, 648 k-points, 5 steps): 9 s on 4 vCPUs (AMD EPYC).", "Our DFT code, r²SCAN relaxation (4 atoms, 3,468 k-points, 6 steps): 14 s on 16 vCPUs (AMD EPYC).", "Our DFT code, r²SCAN single point with band energies (4 atoms, 726 k-points, bands at 333 k-points): 10 s on 4 vCPUs (AMD EPYC).", "Our DFT code, r²SCAN single point with density of states (4 atoms, 2,304 k-points): 12 s on 4 vCPUs (AMD EPYC).", "Our DFT code, r²SCAN+SOC single point with density of states (4 atoms, 2,304 k-points): 14 s on 16 vCPUs (AMD EPYC).", "Together these used 16 vCPU-minutes."]}}